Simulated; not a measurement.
{"formula": "GeSi", "crystal": "ordered SiGe", "space_group": "F-43m", "property": "how much a point defect lowers the lattice thermal conductivity", "of": {"defect": "B on Ge's site", "site": "4a (0, 0, 0)", "charge": -1, "unpaired_electrons": 0, "guest's_distance_from_that_site_in_r²SCAN_Å": 0.01, "masses_amu": {"B": 10.8, "Ge": 72.6}, "1e20_per_cm3_as_percent_of_the_atoms": 0.21}, "series": ["Defects on Ge's site in ordered SiGe, at a charge of −1, as scatterers of heat", "B on Ge's site in ordered SiGe, at each charge, as a scatterer of heat", "B on Ge's site in different crystals, at a charge of −1, as a scatterer of heat"], "method": {"programs": "VASP 6.6.1 for the forces, phono3py 4.13 for three-phonon scattering and the Boltzmann equation, FourPhonon 1.3 for four-phonon scattering, and our own scripts for the sum over the three lowest branches, isotope scattering (by Tamura's formula), relaxations, force constants and T-matrix", "steps": ["The defect's spin and starting structure were taken from a separate search of ours in VASP, among several structures. By that search's energies in r²SCAN, set against HSE06's band edges, this is its stable charge for Fermi levels from 0.03 to 1.09 eV above the valence-band top, in a gap of 1.09 eV.", "It was relaxed in r²SCAN in supercells of 64 and 216 sites, and from r²SCAN's structure in HSE06 and in PBEsol in 64, each at that method's own lattice constants, in a uniform background charge. Since one k-point can distort a defect in the small supercell, r²SCAN relaxed it there with 4 symmetric ones, and the force that one alone then leaves was taken out of the other two methods' relaxations. Its distances and stretching constants are given for the large supercell in r²SCAN, and for the small one in the other two.", "In each of those, force constants were calculated for the guest and its first neighbours, and for any far-moved or spin-bearing atoms and their neighbours, by moves of ±0.02 Å, with symmetry used for equivalent atoms. In r²SCAN's small supercell that was done for the nearest 17 atoms, out to about the second neighbours, and every method takes the outer ones' part from there. HSE06 and PBEsol take the change from the small supercell to the large one from r²SCAN. Further out, to about 11 Å, the change in the force constants comes from the defect's strain and the pure crystal's third-order constants.", "Each phonon's rate of scattering is the T-matrix's, which holds to all orders for one defect in an endless crystal (after Mingo and others, 2010). It's averaged over the defect's orientations, multiplied by the concentration, and added to the phonon's other rates. A rate that is given for a frequency is a weighted mean over the phonons within about 12% of it, each scaled to it as the fourth power (or within about 20% and as the square, for the pure crystal's). So near a sharp resonance it can be far from the rate at that very frequency. Mass and bonds interfere, so their separate parts don't add up to the whole. A resonance here is a frequency at which one scattering channel's phase shift rises through an odd multiple of π/2, where that channel scatters as strongly as it can. It may be sharp or very broad, and is counted only if the shift goes on by at least 0.1π before it falls back. The shifts are found with the crystal's spectrum smoothed over about 0.2% of its highest frequency, so a resonance that needs a sharper feature of that spectrum, such as a flat band's edge, isn't counted. In 200 tests on coarser grids of frequencies and wavevectors, 96% gave the same result within 3%. In the others the lowest resonance moved by up to 60%, or was found on only one grid.", "The pure crystal was relaxed in each method, at 0 K and with no thermal expansion. HSE06's was relaxed in r²SCAN with the hybrid's change in the forces and stress added, as found in a supercell of 64 atoms.", "Its harmonic force constants come from moving each atom by ±0.02 Å, in r²SCAN in a supercell of 216 atoms. HSE06's and PBEsol's are those, plus the method's own difference from r²SCAN in 64 atoms. Each supercell has one k-point, away from Γ, and a cutoff of 420 eV. The host's Ge has its d shell in the PAW core. The dipoles' long-range part has VASP's Born charges in PBEsol, and the electronic permittivity in r²SCAN from our DFT code.", "Its third- and fourth-order constants were fitted to the forces in small, randomly shaken supercells, in r²SCAN and in PBEsol. HSE06 has no fit of its own. It takes r²SCAN's, with the third order multiplied by 1.01, the ratio of the two methods' cubic forces in one shaken supercell.", "The conductivity is the lattice's alone, with three-phonon, four-phonon and natural isotope scattering, and is a mean over directions unless one is named. Relaxation times were summed over a mesh of 29,791 wavevectors, except in the three lowest branches, which our own script summed over 6,000 distinct ones that crowd towards Γ. There the three- and four-phonon rates are interpolated, with the three-phonon ones near Γ calculated on meshes two and four times as fine. For longer waves than were calculated, both are taken to fall as the square of the frequency. What the full solution of the Boltzmann equation adds to the relaxation times' result was taken from a mesh of 9,261 wavevectors, and the tunnelling between branches was added."], "known_error": "This method missed our pass mark against measurements at 300 K. For 11 impurities that give few free carriers, r²SCAN's added thermal resistivity is typically off by a factor of 1.6, either way, where the mark was 1.5. The worst three are off by 2.5 to 3, and the conductivity itself typically by 22%. Of 21 pairs of their samples that differ clearly, 15 are in the right order. A twelfth impurity gave no result. It's much worse for dopants that give free carriers. For five in Si, 3C-SiC and GaN, the measured added resistivity is typically four times r²SCAN's, and can be far more, probably because the carriers' own scattering is left out. So these values aren't those of a crystal with that many free carriers. The change in the force constants is cut off beyond the nearest atoms, in every method alike. Against r²SCAN's own forces for a frozen sound wave, on ten dopants, that put the bonds' part of the scattering off by about 10% in the middle of the acoustic band, and by a typical factor of 1.5 (2.7 at worst) at the lowest frequencies tested, either way. Against published calculations of 12 defects, r²SCAN's added resistivity is within 40% for nine. For three shallow dopants it's about two to four times smaller than theirs, which we haven't explained."}, "results": {"r²SCAN": {"mean_conductivity_at_300_K_without_free_carriers_W_per_m_K": {"pure": 128, "1e17 per cm³": 128, "1e18 per cm³": 127, "1e19 per cm³": 117, "1e20 per cm³": 77.7, "1e21 per cm³": 31.7}, "defects_per_cm3_that_lower_it_by": {"a tenth": 1.3e+19, "half": 1.8e+20}, "with_1e20_defects_per_cm3": {"fall_at_300_K_percent": 39, "added_thermal_resistivity_at_300_K_m_K_per_kW": 5.1, "conductivity_at_300_K_with_part_of_the_scattering_W_per_m_K": {"the change of mass alone": 84.9, "the change of the bonds alone": 100}, "other_conductivities_W_per_m_K": {"at 200 K": {"pure": 194, "with_defects": 112}, "at 400 K": {"pure": 95.0, "with_defects": 61.1}, "at 600 K": {"pure": 61.1, "with_defects": 43.3}, "with boundaries that limit free paths to 20 nm, at 300 K": {"pure": 10.5, "with_defects": 8.09}, "with boundaries that limit free paths to 100 nm, at 300 K": {"pure": 29.5, "with_defects": 18.4}, "with boundaries that limit free paths to 1000 nm, at 300 K": {"pure": 73.1, "with_defects": 41.2}}, "below_which_half_of_the_heat_is_carried_by_relaxation_times_at_300_K": {"frequency_THz": {"pure": 2.1}, "free_path_nm": {"pure": 780}}, "mean_scattering_rates_of_phonons_at_300_K_per_ns": {"0.5 THz": {"by_the_defects": 0.0079, "by_their_mass_alone": 0.0068, "by_their_bonds_alone": 0.001, "in_the_pure_crystal": 0.74}, "1 THz": {"by_the_defects": 0.13, "by_their_mass_alone": 0.11, "by_their_bonds_alone": 0.019, "in_the_pure_crystal": 1.9}, "1.5 THz": {"by_the_defects": 0.68, "by_their_mass_alone": 0.55, "by_their_bonds_alone": 0.13, "in_the_pure_crystal": 2.6}, "2 THz": {"by_the_defects": 2.5, "by_their_mass_alone": 1.8, "by_their_bonds_alone": 0.69, "in_the_pure_crystal": 4.0}, "3 THz": {"by_the_defects": 26, "by_their_mass_alone": 14, "by_their_bonds_alone": 15, "in_the_pure_crystal": 22}, "4 THz": {"by_the_defects": 83, "by_their_mass_alone": 58, "by_their_bonds_alone": 39, "in_the_pure_crystal": 33}}}, "lowest_resonance": "none up to 4.8 THz, below which over 90% of the pure crystal's heat is carried", "the_guest's_neighbours": [{"to": "4 Si", "distance_Å": 2.09, "stretching_constant_eV_per_Å2": 6.1}], "Ge's_neighbours_in_the_pure_crystal": [{"to": "4 Si", "distance_Å": 2.4, "stretching_constant_eV_per_Å2": 7.3}], "principal_stiffnesses_against_moving_that_atom_alone_eV_per_Å2": {"B": [12.4, 12.4, 12.4], "Ge in the pure crystal": [12.7, 12.7, 12.7]}}, "HSE06": {"mean_conductivity_at_300_K_without_free_carriers_W_per_m_K": {"pure": 133, "1e17 per cm³": 133, "1e18 per cm³": 132, "1e19 per cm³": 122, "1e20 per cm³": 80.4, "1e21 per cm³": 33.4}, "defects_per_cm3_that_lower_it_by": {"a tenth": 1.2e+19, "half": 1.8e+20}, "with_1e20_defects_per_cm3": {"fall_at_300_K_percent": 40, "added_thermal_resistivity_at_300_K_m_K_per_kW": 4.9, "conductivity_at_300_K_with_part_of_the_scattering_W_per_m_K": {"the change of mass alone": 88.4, "the change of the bonds alone": 103}, "other_conductivities_W_per_m_K": {"at 200 K": {"pure": 203, "with_defects": 117}, "at 400 K": {"pure": 99.5, "with_defects": 63.3}, "at 600 K": {"pure": 64.4, "with_defects": 45.0}, "with boundaries that limit free paths to 20 nm, at 300 K": {"pure": 10.7, "with_defects": 8.24}, "with boundaries that limit free paths to 100 nm, at 300 K": {"pure": 30.5, "with_defects": 18.6}, "with boundaries that limit free paths to 1000 nm, at 300 K": {"pure": 75.5, "with_defects": 41.7}}, "below_which_half_of_the_heat_is_carried_by_relaxation_times_at_300_K": {"frequency_THz": {"pure": 2.2}, "free_path_nm": {"pure": 810}}, "mean_scattering_rates_of_phonons_at_300_K_per_ns": {"0.5 THz": {"by_the_defects": 0.0078, "by_their_mass_alone": 0.0067, "by_their_bonds_alone": 0.0011, "in_the_pure_crystal": 0.68}, "1 THz": {"by_the_defects": 0.13, "by_their_mass_alone": 0.11, "by_their_bonds_alone": 0.02, "in_the_pure_crystal": 1.9}, "1.5 THz": {"by_the_defects": 0.68, "by_their_mass_alone": 0.53, "by_their_bonds_alone": 0.14, "in_the_pure_crystal": 2.6}, "2 THz": {"by_the_defects": 2.5, "by_their_mass_alone": 1.8, "by_their_bonds_alone": 0.71, "in_the_pure_crystal": 3.8}, "3 THz": {"by_the_defects": 26, "by_their_mass_alone": 14, "by_their_bonds_alone": 15, "in_the_pure_crystal": 22}, "4 THz": {"by_the_defects": 84, "by_their_mass_alone": 58, "by_their_bonds_alone": 42, "in_the_pure_crystal": 30}}}, "lowest_resonance": "none up to 4.9 THz, below which over 90% of the pure crystal's heat is carried", "the_guest's_neighbours": [{"to": "4 Si", "distance_Å": 2.1, "stretching_constant_eV_per_Å2": 6.1}], "Ge's_neighbours_in_the_pure_crystal": [{"to": "4 Si", "distance_Å": 2.4, "stretching_constant_eV_per_Å2": 7.7}], "principal_stiffnesses_against_moving_that_atom_alone_eV_per_Å2": {"B": [13.0, 13.0, 13.0], "Ge in the pure crystal": [13.1, 13.1, 13.1]}}, "PBEsol": {"mean_conductivity_at_300_K_without_free_carriers_W_per_m_K": {"pure": 107, "1e17 per cm³": 107, "1e18 per cm³": 106, "1e19 per cm³": 98.8, "1e20 per cm³": 66.6, "1e21 per cm³": 28.5}, "defects_per_cm3_that_lower_it_by": {"a tenth": 1.3e+19, "half": 2e+20}, "with_1e20_defects_per_cm3": {"fall_at_300_K_percent": 38, "added_thermal_resistivity_at_300_K_m_K_per_kW": 5.7, "conductivity_at_300_K_with_part_of_the_scattering_W_per_m_K": {"the change of mass alone": 74.2, "the change of the bonds alone": 83.6}, "other_conductivities_W_per_m_K": {"at 200 K": {"pure": 168, "with_defects": 97.2}, "at 400 K": {"pure": 77.5, "with_defects": 51.4}, "at 600 K": {"pure": 48.1, "with_defects": 35.4}, "with boundaries that limit free paths to 20 nm, at 300 K": {"pure": 9.7, "with_defects": 7.37}, "with boundaries that limit free paths to 100 nm, at 300 K": {"pure": 26.1, "with_defects": 16.0}, "with boundaries that limit free paths to 1000 nm, at 300 K": {"pure": 61.0, "with_defects": 34.7}}, "below_which_half_of_the_heat_is_carried_by_relaxation_times_at_300_K": {"frequency_THz": {"pure": 1.9}, "free_path_nm": {"pure": 840}}, "mean_scattering_rates_of_phonons_at_300_K_per_ns": {"0.5 THz": {"by_the_defects": 0.01, "by_their_mass_alone": 0.0085, "by_their_bonds_alone": 0.0016, "in_the_pure_crystal": 0.9}, "1 THz": {"by_the_defects": 0.17, "by_their_mass_alone": 0.13, "by_their_bonds_alone": 0.031, "in_the_pure_crystal": 2.1}, "1.5 THz": {"by_the_defects": 0.97, "by_their_mass_alone": 0.69, "by_their_bonds_alone": 0.23, "in_the_pure_crystal": 2.7}, "2 THz": {"by_the_defects": 4.6, "by_their_mass_alone": 2.6, "by_their_bonds_alone": 1.8, "in_the_pure_crystal": 7.5}, "3 THz": {"by_the_defects": 59, "by_their_mass_alone": 26, "by_their_bonds_alone": 46, "in_the_pure_crystal": 34}, "4 THz": {"by_the_defects": 81, "by_their_mass_alone": 61, "by_their_bonds_alone": 52, "in_the_pure_crystal": 35}}}, "lowest_resonance": "none up to 4.4 THz, below which over 90% of the pure crystal's heat is carried", "the_guest's_neighbours": [{"to": "4 Si", "distance_Å": 2.09, "stretching_constant_eV_per_Å2": 6.2}], "Ge's_neighbours_in_the_pure_crystal": [{"to": "4 Si", "distance_Å": 2.41, "stretching_constant_eV_per_Å2": 7.2}], "principal_stiffnesses_against_moving_that_atom_alone_eV_per_Å2": {"B": [12.5, 12.5, 12.5], "Ge in the pure crystal": [12.0, 12.0, 12.0]}}}, "agreement": "At 300 K, 1e20 of these defects per cm³ lower the mean conductivity by 39% in r²SCAN, 40% in HSE06 and 38% in PBEsol. So the methods agree closely on the added resistivity, whose largest value is 1.16 times the smallest. Beside that of the Ge that it replaces, the guest's mean stiffness is 2% lower in r²SCAN, 1% lower in HSE06 and 4% higher in PBEsol. In every method the change of mass alone scatters more than that of the bonds. None of them has a resonance in the range that was searched.", "structure": {"host": {"cell_in_Å": {"r²SCAN": {"a": 5.553}, "HSE06": {"a": 5.546}, "PBEsol": {"a": 5.56}}, "sites_in_r²SCAN": [["Ge", "4a", 0.0, 0.0, 0.0], ["Si", "4c", 0.25, 0.25, 0.25]], "starting_structure": "a calculated one from the Materials Project"}, "the_guest's_place_in_r²SCAN_as_fractions_of_the_cell": [0.001, 0.001, 0.999], "nearby_atoms_in_r²SCAN_in_Å_from_the_guest_with_x_along_a_and_y_in_the_plane_of_a_and_b": [["B", 0.0, 0.0, 0.0], ["Si", 1.2, 1.2, 1.21], ["Si", -1.21, -1.21, 1.21], ["Si", -1.21, 1.2, -1.2], ["Si", 1.2, -1.21, -1.2], ["Ge", 2.71, 2.71, 0.02], ["Ge", -0.02, 2.71, -2.71], ["Ge", 2.71, -0.02, -2.71], ["Ge", -2.71, -2.71, 0.02], ["Ge", -2.72, 0.01, -2.71], ["Ge", 2.71, 0.01, 2.72], ["Ge", -0.02, -2.71, 2.71], ["Ge", 2.71, -2.72, -0.01], ["Ge", 0.01, -2.72, -2.71], ["Ge", -2.72, 2.71, -0.01], ["Ge", -2.71, -0.02, 2.71], ["Ge", 0.01, 2.71, 2.72]]}, "notes": {"on all the methods": ["These values are for this defect alone, spread at random, with no clusters or precipitates. The higher concentrations may be far more than the crystal can dissolve.", "A charged defect comes with free carriers or with other defects that balance its charge, and their own scattering is left out, as is any heat that carriers conduct. For a shallow dopant, the free carriers can scatter more than the dopant does.", "Spin–orbit coupling is left out.", "In r²SCAN, the added resistivity at 1e20 per cm³ changes by 0.98% without the finest mesh of wavevectors, by relaxation times, and by 1.9% if the second neighbours' own force constants come from the strain alone.", "The real material's atoms are disordered, which scatters phonons strongly. This ordered model conducts much better, so a defect lowers its conductivity by a larger share.", "The pure crystal's own force constants and scattering rates were calculated once beforehand, in 105 core-hours, which the runs below leave out.", "VASP prints its BRMIX warning once in a charged cell's first, rough run, since that starts from neutral atoms' density. That one is harmless."]}, "run_times": ["r²SCAN relaxation in VASP, 2 runs (64 to 216 atoms): 247 to 636 s each on 32 vCPUs (AMD EPYC).", "r²SCAN relaxation in VASP (64 atoms): 73 s on 16 vCPUs (AMD EPYC).", "r²SCAN force constants in VASP (64 atoms): 591 s on 16 vCPUs (AMD EPYC).", "the change in the force constants, and the supercell's stability, 4 runs: 2 s each on 4 vCPUs (AMD EPYC, Intel Xeon).", "r²SCAN force constants in VASP, 2 runs (216 atoms): 823 to 1,082 s each on 32 vCPUs (AMD EPYC, Intel Xeon).", "the T-matrix, and the Boltzmann equation in phono3py, 3 runs: 381 to 425 s each on 16 vCPUs (AMD EPYC, Intel Xeon).", "the scattering's phase shifts, for any resonances, 3 runs: 74 to 119 s each on 16 vCPUs (AMD EPYC, Intel Xeon).", "HSE06 relaxation in VASP (64 atoms): 304 s on 16 vCPUs (AMD EPYC).", "HSE06 force constants in VASP (64 atoms): 1,295 s on 16 vCPUs (AMD EPYC).", "PBEsol relaxation in VASP (64 atoms): 44 s on 16 vCPUs (Intel Xeon).", "PBEsol force constants in VASP (64 atoms): 163 s on 16 vCPUs (AMD EPYC)."]}